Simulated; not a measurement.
{"formula": "BiCuOSe", "space_group": "P4/nmm", "property": "vacancy", "of": {"defect": "Se vacancy", "charge": 0}, "method": {"name": "r²SCAN supercell, relaxed in a fixed cell", "program": "dft", "known_error": "In 25 pure metals the vacancy's energy was 0.3 eV from the measured one on average and up to 1.1 eV off, and five vacancies other than O's in compounds with a gap were 0.2 to 1.1 eV too low; no alloy or metallic compound was checked, and of magnetic compounds only two oxides, whose O vacancies were 0.3 and 0.9 eV too high."}, "notes": ["It is in a supercell of 64 atoms that repeats every 11.1 Å.", "In the compound the chemical potential of Se is at most its element's, and wherever it is lower, the vacancy costs less by as much.", "Only the neutral defect was calculated, though in a crystal with a gap a charged one may cost less.", "The values leave out spin–orbit coupling.", "The remaining notes are on the crystal's structure and ground state.", "The ground state's two gaps alone don't show whether spin–orbit coupling has inverted the bands.", "r²SCAN puts Cu's and Ag's filled d levels too high, so such a compound's gap is typically 0.6 to 1.1 eV too narrow, and can close.", "With spin–orbit coupling a gap in r²SCAN is usually too narrow, unless the bands are inverted, so it needn't be nearer the real one than the gap without."], "values": {"formation_energy_with_its_atom_put_in_its_element_eV": 2.6, "the_same_with_no_atom_moved_eV": 3.1, "element_as": "trigonal Se (space group P3_121)", "change_of_net_moment_muB": 0.0}, "structure": {"origin_choice": 2, "cell": {"a": 3.916, "c": 9.035}, "sites": [["Bi", "2c", 0.25, 0.25, 0.3612], ["Cu", "2a", 0.75, 0.25, 0], ["O", "2b", 0.75, 0.25, 0.5], ["Se", "2c", 0.25, 0.25, 0.8276]], "relaxed_in": "r²SCAN", "starting_structure": "a calculated one from the Materials Project"}, "ground_state": {"method": "r²SCAN", "program": "dft", "energy_above_hull_meV_per_atom": 0, "magnetic_order": "none"}, "notes_on_the_results": {"notes": ["Relaxing moves the nearest atoms: 4 Cu by between 0.93 Å inwards and 0.02 Å outwards. The distances that shorten by 0.4 Å or more, to under 3.6 Å, are 1 Cu–Cu from 3.92 to 2.56 Å and 4 Bi–Cu from 3.81 to 3.35 Å.", "The crystal's gap in r²SCAN is 0.56 eV, and the vacancy leaves no level deep in it, and no free electrons or holes. Its filled levels lie in the valence band or near it, so any electrons that it frees lie that low, which doesn't rule out a deep donor.", "A learned potential (PET-OMat) gave DFT its first guess. It also pushed the atoms around this vacancy to look for other minima, and the lowest that it reached in that way led DFT to the form that counts. Such a search can miss a still lower one. Also relaxed: the same site from its first guess, 0.05 eV higher (its largest move is Cu's 0.35 Å and its shortest new contact is Cu–Cu at 3.44 Å)."]}, "run_times": {"this_property": ["The learned potential PET-OMat, relaxations of a supercell with a vacancy (63 atoms, 1 defect position): 61 s on 16 vCPUs (AMD EPYC).", "r²SCAN relaxation in a fixed cell, 4 runs (2×2×2 k-mesh): from 21 s (63 atoms, 6 steps) to 34 s (64 atoms, 6 steps) on 16 vCPUs (AMD EPYC), summing to 1.9 min.", "r²SCAN single point, 8 runs (63 atoms): from 22 s (2×2×2 k-mesh, spin-polarised) to 48 s (32 k-points) on 16 vCPUs (AMD EPYC), summing to 4.0 min.", "r²SCAN single point, 2 runs: 7 s (8 atoms, 64 k-points) and 45 s (63 atoms, 2×2×2 k-mesh) on 4 vCPUs.", "r²SCAN single point (8 atoms, 256 k-points): 6 s on 4 vCPUs (Intel Xeon).", "Together these used 1.9 vCPU-hours.", "Its runs, timed or not, include those on the perfect crystal, but not any shared ones behind its element's energy."]}}